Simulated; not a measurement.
{"material": "amorphous Al₀.₆Nb₀.₄O₁.₉ on GaAs", "family": "amorphous insulators on silicon, germanium and other cubic channels", "design": {"channel": "GaAs", "host": "Al", "guest": "Nb", "share": 0.4, "nitrogen": 0}, "what": "one periodic stack of amorphous Al₀.₆Nb₀.₄O₁.₉ and GaAs(001), with two interfaces", "formula": "Al29Ga48Nb19As40O103", "method": "A stack is periodic, with two abrupt interfaces on GaAs(001), and has no native oxide, interlayer, hydrogen or fixed charge. Both of the channel's faces end in Ga. The insulator has just enough extra anions to take the electrons of the faces' cut bonds. The insulator was melted and quenched between the faces by the learned potential PET-MAD, with every mass set to 25 u, under restraints that keep the channel whole, its back bonds free of anions, the anions apart and the film unpolarised. Then r²SCAN relaxed it for up to about eight steps at one k-point, with the channel's inner planes held, and lined up the two sides by the potentials at their atoms. The insulator's edges are medians over 6 cells of the glass alone, which PET-MAD quenched and r²SCAN relaxed. They are from PBE0 with 1/ε∞ of exact exchange, in one snapshot of PET-MAD's zero-point and 300 K vibrations. The channel's edges are HSE06's at r²SCAN's lattice, with the valence edge raised as spin–orbit coupling raises r²SCAN's. The code is our DFT code, but for the channel's lattice and spin–orbit shift and the glass's ε∞, which are VASP's.", "check_against_measurements": {"summary": "This method failed its check, against internal photoemission from one group on 12 channels and photoemission from seven groups on silicon. Between channels, a change in the insulator's conduction edge over the channel's valence edge was 0.68 eV off (root mean square), where 0.5 was allowed and predicting no change gives 0.70. A change of insulator was 0.69 eV off for electrons, against 0.64, and 0.87 for holes, against 0.92. Without silica, both were about twice as far off as predicting no change. Against internal photoemission, the conduction edges of insulators other than silica lay 0.5 eV too low on silicon, on average, and 0.5 eV too high on germanium. Barriers for holes were 0.7 eV too high on average, and Al₂O₃'s and HfO₂'s on silicon 0.9 to 2.3 eV too high. Nine of the alloy channels weren't compared, SiGe among them. The channel's gap, which the barrier for electrons subtracts, is unchecked, as are the density, the permittivity and the bonds.", "properties": {}}, "caveats": ["The potential feels no long-range field, and it sets where the ions near the interface end up, and so the interface's dipole. Melting eight pairs again in r²SCAN moved their mean barriers by up to 0.7 eV, and the standard errors leave that out.", "A stack has a gap if r²SCAN gives it over 0.3 eV at its one k-point. The others are averaged in, and the mean is unsound if they are the majority.", "By our own rule, a cell is partly crystallised if its cations' strongest Bragg peak is over half a perfect crystal's. Glassy ones have 0.15 to 0.4 of it, and some lie between.", "The hybrid's gaps of these glasses can miss those of real films by about 2 eV either way. Silica's is 9.9 eV against a measured 8.9 (Afanas'ev and Stesmans, 2000)."], "against_photoemission": "This very pair wasn't compared. In the check's Al₂O₃ on GaAs, the insulator's conduction edge over the channel's valence edge is 0.12 eV below one group's measured value, and the barrier for holes is 1.19 eV above what follows from that group's gap of the insulator. This design may miss by another amount.", "this_stack": {"electron_barrier_ev": 0.978, "hole_barrier_ev": 4.076, "r2scan_gap_at_one_k_point_ev": 1.097}, "mean_of_all_stacks": {"electron_barrier_ev": 1.296, "hole_barrier_ev": 3.758, "percent_with_a_gap": 100.0}, "partly_crystallised": false, "strongest_bragg_peak_of_the_cations": 0.248, "mean_atom_of_the_channel_faces": {"bonds_to_insulator_anions": 2.125, "bonds_to_insulator_cations": 0.062, "bonds_along_the_face": 0.0, "share_with_under_four_bonds": 0.0}, "largest_force_left_ev_angstrom": 0.113, "quench_ps": 13.8, "structure_from_learned_potential": {"lattice_angstrom": [[11.336, 0.0, 0.0], [0.0, 11.336, 0.0], [0.0, 0.0, 33.91]], "sites_fractional": [["Ga", 0.985, 0.0091, 0.4058], ["Ga", 0.1989, 0.2134, 0.4222], ["Ga", 0.977, 0.4892, 0.4122], ["Ga", 0.3004, 0.7734, 0.4213], ["Ga", 0.506, 0.9948, 0.4193], ["Ga", 0.7609, 0.2554, 0.4324], ["Ga", 0.5254, 0.5261, 0.4254], ["Ga", 0.7646, 0.7949, 0.4195], ["As", 0.1223, 0.3704, 0.3775], ["As", 0.3674, 0.1249, 0.3825], ["As", 0.1369, 0.8748, 0.3795], ["As", 0.382, 0.621, 0.3788], ["As", 0.631, 0.3772, 0.3835], ["As", 0.8608, 0.1424, 0.3712], ["As", 0.626, 0.8821, 0.3723], ["As", 0.8671, 0.6392, 0.3785], ["Ga", 0.9987, 0.251, 0.3327], ["Ga", 0.2531, 0.0008, 0.3356], ["Ga", 0.0061, 0.7523, 0.3362], ["Ga", 0.2515, 0.5009, 0.3359], ["Ga", 0.5009, 0.2548, 0.3391], ["Ga", 0.7516, 0.0047, 0.3321], ["Ga", 0.5011, 0.7487, 0.3347], ["Ga", 0.7456, 0.499, 0.3367], ["As", 0.125, 0.125, 0.2925], ["As", 0.375, 0.375, 0.2925], ["As", 0.125, 0.625, 0.2925], ["As", 0.375, 0.875, 0.2925], ["As", 0.625, 0.125, 0.2925], ["As", 0.875, 0.375, 0.2925], ["As", 0.625, 0.625, 0.2925], ["As", 0.875, 0.875, 0.2925], ["Ga", 0.0, 0.0, 0.2507], ["Ga", 0.25, 0.25, 0.2507], ["Ga", 0.0, 0.5, 0.2507], ["Ga", 0.25, 0.75, 0.2507], ["Ga", 0.5, 0.0, 0.2507], ["Ga", 0.75, 0.25, 0.2507], ["Ga", 0.5, 0.5, 0.2507], ["Ga", 0.75, 0.75, 0.2507], ["As", 0.125, 0.375, 0.2089], ["As", 0.375, 0.125, 0.2089], ["As", 0.125, 0.875, 0.2089], ["As", 0.375, 0.625, 0.2089], ["As", 0.625, 0.375, 0.2089], ["As", 0.875, 0.125, 0.2089], ["As", 0.625, 0.875, 0.2089], ["As", 0.875, 0.625, 0.2089], ["Ga", 0.0, 0.25, 0.1672], ["Ga", 0.25, 0.0, 0.1672], ["Ga", 0.0, 0.75, 0.1672], ["Ga", 0.25, 0.5, 0.1672], ["Ga", 0.5, 0.25, 0.1672], ["Ga", 0.75, 0.0, 0.1672], ["Ga", 0.5, 0.75, 0.1672], ["Ga", 0.75, 0.5, 0.1672], ["As", 0.125, 0.125, 0.1254], ["As", 0.375, 0.375, 0.1254], ["As", 0.125, 0.625, 0.1254], ["As", 0.375, 0.875, 0.1254], ["As", 0.625, 0.125, 0.1254], ["As", 0.875, 0.375, 0.1254], ["As", 0.625, 0.625, 0.1254], ["As", 0.875, 0.875, 0.1254], ["Ga", 0.9938, 0.0048, 0.0831], ["Ga", 0.2495, 0.2518, 0.0823], ["Ga", 0.0017, 0.4967, 0.0834], ["Ga", 0.2508, 0.7511, 0.0846], ["Ga", 0.5061, 0.995, 0.0855], ["Ga", 0.748, 0.2526, 0.0825], ["Ga", 0.502, 0.4972, 0.0825], ["Ga", 0.7535, 0.749, 0.0807], ["As", 0.1211, 0.3747, 0.0382], ["As", 0.3878, 0.1243, 0.0462], ["As", 0.1302, 0.8859, 0.0449], ["As", 0.3796, 0.6306, 0.0435], ["As", 0.6314, 0.3791, 0.038], ["As", 0.8674, 0.1288, 0.0394], ["As", 0.6249, 0.8811, 0.0396], ["As", 0.8881, 0.6231, 0.0398], ["Ga", 0.9767, 0.2633, 0.9951], ["Ga", 0.2723, 0.997, 0.0049], ["Ga", 0.0225, 0.7552, 0.0018], ["Ga", 0.2286, 0.5349, 0.0034], ["Ga", 0.5122, 0.2367, 0.0007], ["Ga", 0.7197, 0.0318, 0.9946], ["Ga", 0.4792, 0.7772, 0.9965], ["Ga", 0.7842, 0.4822, 0.9963], ["Nb", 0.4005, 0.718, 0.8493], ["Al", 0.9212, 0.6427, 0.7289], ["O", 0.3845, 0.4989, 0.5999], ["O", 0.2477, 0.3055, 0.6524], ["O", 0.16, 0.8834, 0.9366], ["O", 0.9684, 0.5957, 0.6793], ["O", 0.5455, 0.4238, 0.6954], ["Al", 0.3744, 0.4057, 0.8159], ["O", 0.1242, 0.5099, 0.61], ["O", 0.2024, 0.6428, 0.5462], ["O", 0.4166, 0.9942, 0.6815], ["O", 0.3555, 0.116, 0.7567], ["Nb", 0.263, 0.4578, 0.6309], ["O", 0.8696, 0.3649, 0.9734], ["O", 0.8399, 0.1385, 0.4614], ["Al", 0.9859, 0.5337, 0.5864], ["Al", 0.6139, 0.2177, 0.8332], ["O", 0.0222, 0.1864, 0.6326], ["O", 0.3516, 0.8746, 0.9793], ["Nb", 0.2449, 0.753, 0.5863], ["Nb", 0.1106, 0.656, 0.4992], ["Al", 0.8365, 0.0329, 0.5562], ["O", 0.5984, 0.9807, 0.8842], ["O", 0.0417, 0.7962, 0.5085], ["O", 0.4912, 0.446, 0.4723], ["Al", 0.896, 0.2222, 0.8316], ["Al", 0.5802, 0.1416, 0.5006], ["O", 0.9137, 0.4166, 0.6132], ["O", 0.1181, 0.0788, 0.7871], ["O", 0.5527, 0.6658, 0.8876], ["O", 0.278, 0.7331, 0.8157], ["Al", 0.5684, 0.0966, 0.9162], ["Al", 0.4373, 0.0645, 0.637], ["Al", 0.8866, 0.2496, 0.6135], ["O", 0.4086, 0.0929, 0.9142], ["O", 0.7712, 0.4356, 0.5163], ["O", 0.6791, 0.0327, 0.5284], ["O", 0.6528, 0.2689, 0.4747], ["Nb", 0.0578, 0.0268, 0.8338], ["O", 0.2462, 0.2819, 0.903], ["Al", 0.5556, 0.7888, 0.4718], ["O", 0.9999, 0.5258, 0.5352], ["O", 0.6263, 0.7392, 0.5836], ["O", 0.9605, 0.3487, 0.6936], ["O", 0.05, 0.2226, 0.8469], ["Al", 0.8933, 0.1253, 0.9215], ["Nb", 0.1623, 0.789, 0.7722], ["O", 0.1639, 0.7386, 0.634], ["O", 0.6145, 0.0514, 0.4557], ["O", 0.5196, 0.8353, 0.5203], ["O", 0.1822, 0.0493, 0.8804], ["O", 0.2468, 0.8951, 0.7439], ["O", 0.503, 0.9807, 0.5976], ["Nb", 0.6387, 0.5787, 0.6987], ["Al", 0.0145, 0.7137, 0.6477], ["O", 0.7496, 0.2858, 0.8306], ["O", 0.2976, 0.5344, 0.678], ["Nb", 0.5368, 0.6026, 0.5951], ["Nb", 0.9218, 0.419, 0.497], ["O", 0.2429, 0.6483, 0.7485], ["O", 0.4027, 0.7251, 0.595], ["O", 0.1231, 0.07, 0.5147], ["Al", 0.7733, 0.9916, 0.4711], ["O", 0.8519, 0.1752, 0.5719], ["O", 0.2784, 0.632, 0.8942], ["O", 0.9098, 0.0007, 0.5093], ["O", 0.4839, 0.2919, 0.8199], ["O", 0.4243, 0.1069, 0.5052], ["O", 0.2275, 0.4679, 0.9536], ["O", 0.2031, 0.8868, 0.5603], ["O", 0.6927, 0.4676, 0.8827], ["O", 0.2236, 0.0933, 0.9628], ["O", 0.7509, 0.468, 0.677], ["O", 0.4047, 0.677, 0.9578], ["Nb", 0.5961, 0.4005, 0.5114], ["Al", 0.9865, 0.1279, 0.4854], ["Al", 0.553, 0.5149, 0.8747], ["O", 0.6026, 0.8105, 0.9574], ["Nb", 0.3605, 0.5524, 0.7302], ["O", 0.1919, 0.1069, 0.7057], ["O", 0.551, 0.2715, 0.5381], ["O", 0.9729, 0.996, 0.9021], ["O", 0.7983, 0.7853, 0.9032], ["Al", 0.7358, 0.3242, 0.883], ["O", 0.7631, 0.9139, 0.5843], ["O", 0.718, 0.5837, 0.9588], ["O", 0.2787, 0.0796, 0.6236], ["O", 0.3999, 0.2886, 0.9682], ["O", 0.1589, 0.6771, 0.9777], ["O", 0.589, 0.6584, 0.447], ["O", 0.3513, 0.8407, 0.8898], ["Al", 0.898, 0.4582, 0.664], ["Nb", 0.6731, 0.7043, 0.9257], ["O", 0.9464, 0.68, 0.5997], ["O", 0.5869, 0.643, 0.6528], ["O", 0.8709, 0.9204, 0.4322], ["O", 0.6034, 0.4425, 0.6128], ["O", 0.872, 0.3888, 0.442], ["O", 0.929, 0.8366, 0.6537], ["O", 0.9891, 0.2769, 0.5052], ["Al", 0.3204, 0.0134, 0.7188], ["O", 0.7614, 0.2556, 0.6454], ["Al", 0.3298, 0.9956, 0.8825], ["O", 0.9012, 0.0626, 0.8287], ["O", 0.5737, 0.0897, 0.8078], ["O", 0.2428, 0.2634, 0.4713], ["Al", 0.0632, 0.9368, 0.5355], ["O", 0.5988, 0.1232, 0.9689], ["O", 0.5635, 0.5415, 0.5453], ["O", 0.5089, 0.816, 0.826], ["O", 0.6153, 0.2218, 0.8874], ["O", 0.0225, 0.5422, 0.4642], ["O", 0.9734, 0.9447, 0.5771], ["O", 0.2765, 0.2325, 0.8125], ["O", 0.8615, 0.2404, 0.8907], ["O", 0.5096, 0.2056, 0.6429], ["O", 0.2244, 0.6967, 0.4636], ["Al", 0.2114, 0.1824, 0.7639], ["O", 0.0888, 0.8672, 0.818], ["Nb", 0.2701, 0.7573, 0.9399], ["Nb", 0.2726, 0.1689, 0.5155], ["O", 0.9282, 0.8389, 0.9709], ["Nb", 0.9937, 0.3634, 0.7469], ["O", 0.0115, 0.1549, 0.9529], ["O", 0.9602, 0.5197, 0.7582], ["O", 0.45, 0.5416, 0.8349], ["O", 0.2693, 0.2612, 0.5566], ["O", 0.7904, 0.0241, 0.9434], ["Nb", 0.6158, 0.3303, 0.6516], ["Al", 0.8906, 0.8429, 0.6045], ["O", 0.1497, 0.3171, 0.7499], ["Al", 0.1906, 0.275, 0.854], ["Nb", 0.2971, 0.4626, 0.9058], ["O", 0.0228, 0.7508, 0.7461], ["O", 0.0705, 0.1156, 0.4392], ["Nb", 0.5981, 0.8976, 0.5635], ["O", 0.7661, 0.6557, 0.7244], ["O", 0.3886, 0.0216, 0.8361], ["O", 0.4549, 0.4427, 0.9069], ["Nb", 0.1706, 0.16, 0.6526], ["O", 0.7046, 0.8418, 0.4694], ["O", 0.9172, 0.2665, 0.7808], ["O", 0.3588, 0.4319, 0.7656], ["Al", 0.1105, 0.0329, 0.9306], ["Al", 0.5402, 0.9649, 0.8381], ["O", 0.4327, 0.8571, 0.4434], ["Al", 0.4135, 0.1463, 0.8043], ["O", 0.2473, 0.425, 0.8487], ["Al", 0.3184, 0.1964, 0.9397], ["Al", 0.8759, 0.8946, 0.9282], ["O", 0.5049, 0.6275, 0.7342]]}, "structure_after_r2scan": {"lattice_angstrom": [[11.336, 0.0, 0.0], [0.0, 11.336, 0.0], [0.0, 0.0, 33.91]], "sites_fractional": [["Ga", 0.9869, 0.0054, 0.4046], ["Ga", 0.1975, 0.209, 0.4216], ["Ga", 0.9763, 0.4836, 0.4106], ["Ga", 0.2993, 0.7707, 0.4198], ["Ga", 0.5051, 0.9895, 0.4183], ["Ga", 0.7609, 0.2484, 0.4298], ["Ga", 0.5199, 0.5217, 0.4239], ["Ga", 0.7681, 0.7894, 0.4178], ["As", 0.1232, 0.3673, 0.3771], ["As", 0.3677, 0.123, 0.3826], ["As", 0.1383, 0.8728, 0.379], ["As", 0.3798, 0.6185, 0.3776], ["As", 0.6305, 0.3759, 0.3828], ["As", 0.8615, 0.1391, 0.3704], ["As", 0.6263, 0.8777, 0.3717], ["As", 0.8684, 0.635, 0.3775], ["Ga", 0.9986, 0.2508, 0.3322], ["Ga", 0.2534, 0.0008, 0.3352], ["Ga", 0.0058, 0.7515, 0.3357], ["Ga", 0.2498, 0.4991, 0.3352], ["Ga", 0.5005, 0.2539, 0.3387], ["Ga", 0.75, 0.0024, 0.3317], ["Ga", 0.4992, 0.7464, 0.3341], ["Ga", 0.7448, 0.4978, 0.336], ["As", 0.125, 0.125, 0.2925], ["As", 0.375, 0.375, 0.2925], ["As", 0.125, 0.625, 0.2925], ["As", 0.375, 0.875, 0.2925], ["As", 0.625, 0.125, 0.2925], ["As", 0.875, 0.375, 0.2925], ["As", 0.625, 0.625, 0.2925], ["As", 0.875, 0.875, 0.2925], ["Ga", 0.0, 0.0, 0.2507], ["Ga", 0.25, 0.25, 0.2507], ["Ga", 0.0, 0.5, 0.2507], ["Ga", 0.25, 0.75, 0.2507], ["Ga", 0.5, 0.0, 0.2507], ["Ga", 0.75, 0.25, 0.2507], ["Ga", 0.5, 0.5, 0.2507], ["Ga", 0.75, 0.75, 0.2507], ["As", 0.125, 0.375, 0.2089], ["As", 0.375, 0.125, 0.2089], ["As", 0.125, 0.875, 0.2089], ["As", 0.375, 0.625, 0.2089], ["As", 0.625, 0.375, 0.2089], ["As", 0.875, 0.125, 0.2089], ["As", 0.625, 0.875, 0.2089], ["As", 0.875, 0.625, 0.2089], ["Ga", 0.0, 0.25, 0.1672], ["Ga", 0.25, 0.0, 0.1672], ["Ga", 0.0, 0.75, 0.1672], ["Ga", 0.25, 0.5, 0.1672], ["Ga", 0.5, 0.25, 0.1672], ["Ga", 0.75, 0.0, 0.1672], ["Ga", 0.5, 0.75, 0.1672], ["Ga", 0.75, 0.5, 0.1672], ["As", 0.125, 0.125, 0.1254], ["As", 0.375, 0.375, 0.1254], ["As", 0.125, 0.625, 0.1254], ["As", 0.375, 0.875, 0.1254], ["As", 0.625, 0.125, 0.1254], ["As", 0.875, 0.375, 0.1254], ["As", 0.625, 0.625, 0.1254], ["As", 0.875, 0.875, 0.1254], ["Ga", 0.9936, 0.0042, 0.083], ["Ga", 0.2493, 0.251, 0.0825], ["Ga", 0.0014, 0.4958, 0.0831], ["Ga", 0.2514, 0.7497, 0.0847], ["Ga", 0.5062, 0.9946, 0.0856], ["Ga", 0.7479, 0.2518, 0.0823], ["Ga", 0.5022, 0.4965, 0.0825], ["Ga", 0.754, 0.7476, 0.0811], ["As", 0.1186, 0.3699, 0.0379], ["As", 0.3842, 0.1208, 0.0459], ["As", 0.128, 0.8821, 0.0447], ["As", 0.3785, 0.6275, 0.043], ["As", 0.6284, 0.3757, 0.0374], ["As", 0.8652, 0.1249, 0.0388], ["As", 0.6246, 0.8776, 0.0398], ["As", 0.885, 0.6199, 0.0393], ["Ga", 0.9727, 0.2599, 0.9945], ["Ga", 0.2688, 0.9915, 0.0048], ["Ga", 0.0213, 0.7497, 0.002], ["Ga", 0.2266, 0.529, 0.0037], ["Ga", 0.5096, 0.2309, 0.0005], ["Ga", 0.7167, 0.026, 0.9945], ["Ga", 0.4783, 0.7738, 0.9972], ["Ga", 0.7801, 0.478, 0.9959], ["Nb", 0.3961, 0.7056, 0.8498], ["Al", 0.9292, 0.6385, 0.7251], ["O", 0.3752, 0.5188, 0.6008], ["O", 0.2519, 0.2994, 0.6468], ["O", 0.1605, 0.877, 0.9359], ["O", 0.9701, 0.5842, 0.6759], ["O", 0.5309, 0.4356, 0.6926], ["Al", 0.3756, 0.3963, 0.8163], ["O", 0.1156, 0.4964, 0.6087], ["O", 0.2053, 0.6326, 0.5432], ["O", 0.4206, 0.9968, 0.6802], ["O", 0.3541, 0.1151, 0.7554], ["Nb", 0.2575, 0.4575, 0.6303], ["O", 0.8656, 0.3611, 0.9723], ["O", 0.8377, 0.1326, 0.4603], ["Al", 0.9795, 0.524, 0.5845], ["Al", 0.6131, 0.2033, 0.833], ["O", 0.0203, 0.1834, 0.6307], ["O", 0.3497, 0.8696, 0.9792], ["Nb", 0.253, 0.7435, 0.5818], ["Nb", 0.1089, 0.648, 0.4968], ["Al", 0.8345, 0.0234, 0.5554], ["O", 0.5915, 0.9694, 0.8837], ["O", 0.0388, 0.7877, 0.5065], ["O", 0.4837, 0.4336, 0.4695], ["Al", 0.8967, 0.213, 0.8314], ["Al", 0.5769, 0.1328, 0.4994], ["O", 0.905, 0.4096, 0.6118], ["O", 0.1188, 0.0773, 0.785], ["O", 0.5506, 0.6585, 0.8873], ["O", 0.274, 0.7163, 0.8152], ["Al", 0.5655, 0.0852, 0.9163], ["Al", 0.4373, 0.064, 0.6349], ["Al", 0.8819, 0.243, 0.6123], ["O", 0.4057, 0.0843, 0.9137], ["O", 0.7651, 0.429, 0.5133], ["O", 0.6754, 0.0256, 0.5291], ["O", 0.6486, 0.2602, 0.472], ["Nb", 0.0615, 0.0198, 0.8315], ["O", 0.2449, 0.2738, 0.9032], ["Al", 0.5562, 0.7834, 0.4702], ["O", 0.9955, 0.5188, 0.5334], ["O", 0.6372, 0.7282, 0.5788], ["O", 0.9506, 0.3396, 0.6934], ["O", 0.051, 0.2151, 0.8458], ["Al", 0.8918, 0.117, 0.9215], ["Nb", 0.1742, 0.7795, 0.7693], ["O", 0.1719, 0.7194, 0.6292], ["O", 0.6151, 0.0416, 0.4553], ["O", 0.5211, 0.8331, 0.5186], ["O", 0.1794, 0.0413, 0.8792], ["O", 0.2535, 0.8917, 0.7421], ["O", 0.507, 0.979, 0.5969], ["Nb", 0.6415, 0.5859, 0.6961], ["Al", 0.0215, 0.7006, 0.6441], ["O", 0.7481, 0.2711, 0.8297], ["O", 0.2851, 0.5203, 0.6796], ["Nb", 0.5382, 0.602, 0.5908], ["Nb", 0.9171, 0.413, 0.4951], ["O", 0.2673, 0.6451, 0.7456], ["O", 0.4153, 0.7358, 0.5882], ["O", 0.1195, 0.0624, 0.5134], ["Al", 0.7743, 0.9847, 0.4687], ["O", 0.849, 0.1654, 0.5713], ["O", 0.2807, 0.6222, 0.8944], ["O", 0.9056, 0.9936, 0.5077], ["O", 0.4841, 0.28, 0.8199], ["O", 0.4208, 0.0978, 0.5031], ["O", 0.225, 0.4618, 0.9536], ["O", 0.2006, 0.8758, 0.5578], ["O", 0.6921, 0.455, 0.8809], ["O", 0.2206, 0.0866, 0.9622], ["O", 0.7432, 0.4607, 0.6766], ["O", 0.4072, 0.6744, 0.9573], ["Nb", 0.5907, 0.3899, 0.5078], ["Al", 0.9834, 0.1228, 0.4845], ["Al", 0.5533, 0.507, 0.8756], ["O", 0.6004, 0.8125, 0.9575], ["Nb", 0.3766, 0.5383, 0.7277], ["O", 0.1941, 0.1032, 0.7011], ["O", 0.5475, 0.263, 0.5358], ["O", 0.9704, 0.9881, 0.9019], ["O", 0.7948, 0.7779, 0.9032], ["Al", 0.7346, 0.3122, 0.8823], ["O", 0.7624, 0.9059, 0.5844], ["O", 0.71, 0.5802, 0.9585], ["O", 0.2798, 0.0719, 0.6203], ["O", 0.3979, 0.2828, 0.9674], ["O", 0.1586, 0.6705, 0.9776], ["O", 0.584, 0.6486, 0.4481], ["O", 0.3485, 0.832, 0.8887], ["Al", 0.8912, 0.4489, 0.6629], ["Nb", 0.6672, 0.703, 0.9263], ["O", 0.9437, 0.6713, 0.5974], ["O", 0.5916, 0.6465, 0.6499], ["O", 0.8714, 0.9161, 0.43], ["O", 0.5979, 0.4412, 0.6108], ["O", 0.8724, 0.382, 0.44], ["O", 0.9411, 0.8265, 0.6515], ["O", 0.9845, 0.2713, 0.5043], ["Al", 0.3209, 0.0137, 0.7166], ["O", 0.7539, 0.2549, 0.6431], ["Al", 0.3267, 0.9866, 0.8823], ["O", 0.9048, 0.054, 0.8265], ["O", 0.5706, 0.0769, 0.807], ["O", 0.2402, 0.2585, 0.471], ["Al", 0.0609, 0.9276, 0.5334], ["O", 0.5951, 0.1154, 0.9686], ["O", 0.5538, 0.533, 0.5424], ["O", 0.5011, 0.8054, 0.8252], ["O", 0.6155, 0.2084, 0.887], ["O", 0.0191, 0.5359, 0.4626], ["O", 0.9718, 0.9358, 0.5751], ["O", 0.2766, 0.2282, 0.8124], ["O", 0.8622, 0.2301, 0.8893], ["O", 0.5051, 0.2083, 0.6414], ["O", 0.2209, 0.6914, 0.4614], ["Al", 0.2128, 0.1834, 0.7645], ["O", 0.0959, 0.864, 0.8135], ["Nb", 0.2699, 0.7509, 0.9406], ["Nb", 0.2701, 0.1611, 0.5142], ["O", 0.9288, 0.8326, 0.9703], ["Nb", 0.9939, 0.359, 0.7457], ["O", 0.0092, 0.1487, 0.9526], ["O", 0.9614, 0.516, 0.7555], ["O", 0.4507, 0.5306, 0.8355], ["O", 0.2689, 0.2524, 0.5554], ["O", 0.7877, 0.0172, 0.9431], ["Nb", 0.61, 0.3325, 0.6503], ["Al", 0.892, 0.834, 0.6034], ["O", 0.1515, 0.3142, 0.7472], ["Al", 0.1905, 0.2682, 0.8544], ["Nb", 0.2978, 0.4533, 0.9066], ["O", 0.0383, 0.7396, 0.7418], ["O", 0.0688, 0.112, 0.4383], ["Nb", 0.5978, 0.8927, 0.5623], ["O", 0.7753, 0.6579, 0.7193], ["O", 0.3836, 0.0135, 0.8354], ["O", 0.4561, 0.4363, 0.9084], ["Nb", 0.1715, 0.1551, 0.6486], ["O", 0.7066, 0.8339, 0.4677], ["O", 0.9205, 0.2666, 0.7814], ["O", 0.367, 0.4256, 0.7657], ["Al", 0.1077, 0.0255, 0.9302], ["Al", 0.5341, 0.953, 0.8375], ["O", 0.4321, 0.8515, 0.4419], ["Al", 0.4126, 0.1374, 0.8037], ["O", 0.2484, 0.417, 0.8491], ["Al", 0.3169, 0.1881, 0.9399], ["Al", 0.8731, 0.8872, 0.928], ["O", 0.5142, 0.6279, 0.7329]]}, "definitions": "The barrier for holes is the channel's valence edge less the insulator's, and that for electrons is the insulator's conduction edge less the channel's. By our own rule, the glass's valence edge passes over one filled level for every 20 anions, which in oxides usually puts it 0.2 to 0.7 eV under the highest, and with nitrogen can put it further. Its conduction edge passes over up to as many empty levels that are spread over fewer than ten atoms.", "run_times": ["r²SCAN and HSE06 on the channel's crystal in our DFT code (8 atoms): 46 s on 16 vCPUs (Intel Xeon).", "melt, quench and vibrations of the glass with PET-MAD, 6 runs (110 atoms): 2,192 to 2,591 s each on 4 vCPUs (AMD EPYC).", "r²SCAN relaxation of the glass in our DFT code, 6 runs (110 atoms): 240 to 604 s each on 16 vCPUs (AMD EPYC, Intel Xeon).", "levels of the glass in our DFT code, once with HSE06 and twice with dielectric-dependent PBE0, 6 runs (110 atoms): 267 to 481 s each on 16 vCPUs (AMD EPYC, Intel Xeon).", "melt and quench of the insulator on the channel with PET-MAD, 10 runs (239 atoms): 715 to 1,659 s each on 16 vCPUs (AMD EPYC, Intel Xeon).", "r²SCAN relaxation of the stack in our DFT code, 10 runs (239 atoms): 242 to 901 s each on 16 vCPUs (Intel Xeon)."]}